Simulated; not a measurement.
{"material": "amorphous SiO₂/largely crystalline HfO₂ with an oxide layer of 50% Hg and 50% Sn", "family": "dipole layers between amorphous silica and largely crystalline hafnia", "design": {"dopant": "Hg", "codopant": "Sn", "share": 50}, "added_cations_1e14_per_cm2": {"Hg": 3.63, "Sn": 3.63}, "method": "Learned potentials made this structure. NEP89 quenched the two films, and PET-MAD relaxed them, and then, with every mass set to 25 u, melted the middle of the stack at 5000 K, held it at 3200 K for 4.5 ps, cooled it to 1400 K in 9 ps and then to 100 K, and relaxed it. r²SCAN at 500 eV (PAW, Γ point, dipole correction) then relaxed it for up to 12 steps, towards 0.12 eV/Å. Atoms tagged 0 stayed where the potentials put them, and those tagged 2 moved as one body. The undoped stacks' and crystalline oxides' values were calculated beforehand in the DFT code, with the same PAW files. A threshold shift is the vacuum step of a blank, which is the same stack with a layer of HfO₂, less this stack's.", "check_against_measurements": "This method missed its check: for six elements, differences between mean shifts were 0.32 V off, where 0.25 was allowed and predicting no change gives 0.44. That supports a large change's direction, and not its size. The other quantities are unchecked. No measured shift was compared for Hg. No measured shift was compared for Sn.", "limits": "There is no silicon channel, gate metal or fixed charge, and the layer was put at the interface by hand. The potentials have no explicit long-range electrostatics. PET-MAD's energies favour large dipoles more than r²SCAN's do, so it probably exaggerates differences between layers. The slab's free faces can set its gap. The melt's height is fixed by an assumed volume for each oxide, which the added thickness mostly repeats.", "note": "This is one small glass. Its step scatters from glass to glass by 0.6 to 1.2 V, depending on the layer, so only the mean of many is a prediction. A state's shares are as the DFT code divides it among the atoms, and another division would give other shares.", "zero_of_the_shifts": "The blank only adds HfO₂ to HfO₂, which should shift nothing, yet its vacuum step lies 0.26 ± 0.05 V from that of the stack with no layer, for an unknown cause. So the zero of these shifts is unsure by about that much, and those from the blank were mostly more negative than the measured ones.", "threshold_shift_of_all_cells_V": {"mean": -0.387, "standard_error": 0.074, "cells": 104, "mean_from_the_stack_with_no_layer": -0.126}, "r2SCAN": {"vacuum_step_hafnia_less_silica_eV": -0.511, "slab_gap_eV": 0.596, "highest_filled_state_shares": {"Si": 0.0, "O": 0.95, "Hf": 0.05, "Hg": 0.0, "Sn": 0.0}, "lowest_empty_state_shares": {"Si": 0.0, "O": 0.51, "Hf": 0.03, "Hg": 0.0, "Sn": 0.46}, "threshold_shift_V": -1.51, "largest_force_left_eV_per_angstrom": 0.257, "dopants": {"Hg": {"effective_coordination_number": 2.27, "oxygen_bond_angstrom": 2.064, "share_of_its_oxygens_on_Si": 0.56, "share_of_its_oxygens_on_Hf": 0.67}, "Sn": {"effective_coordination_number": 4.86, "oxygen_bond_angstrom": 2.021, "share_of_its_oxygens_on_Si": 0.06, "share_of_its_oxygens_on_Hf": 0.94}}, "Si_O_Si_bridges": 40, "oxygens_on_one_Si": 16, "O_O_bonds": 0}, "structure_from_the_learned_potentials": {"cell_angstrom": [10.5, 10.5, 29.0], "elements": "Si O O Si O O Si O O O O O O O O O O O Si Si O Si O O O O Si Si O O Si O O Si Si O Si O Si Si O O O O Si Si O O O O O O O Si Si O O O Si Si Si O O Si O O O Si O O O Si O Hf Hf O Hf O O O Hf O O Hf O O O O O O Hf Hf Hf O O O O Hf O Hf Hf O O Hf Hf O O Hf O Hf Hf O Hf O Hf O Hf O O O O O Hf O O Hf O O O Hf O O O O O O O O O O O Hf O Hf O Hg Sn Sn Sn Hg Hg O O O O O O O O O O O Sn Hg", "tags": "11011001011100100110111101100100010001010000011110010010001101101000101011122212211221222112121122221112122112222112111122112212112121122122111211111111111111111111", "positions_angstrom": [[4.088, 9.598, 11.367], [3.494, 6.756, 9.674], [6.627, 9.704, 5.328], [9.798, 1.121, 13.364], [8.667, 1.904, 14.295], [6.718, 4.893, 7.522], [4.509, 2.993, 8.235], [5.899, 2.866, 9.049], [7.6, 8.615, 7.62], [0.576, 2.149, 13.217], [5.237, 5.934, 11.89], [8.034, 10.097, 9.815], [5.556, 5.339, 5.185], [1.045, 4.351, 5.846], [4.402, 9.946, 9.807], [8.348, 3.036, 8.185], [1.243, 9.675, 5.459], [7.316, 4.681, 10.173], [10.107, 5.67, 16.518], [0.204, 8.68, 6.236], [2.661, 8.846, 11.243], [9.365, 0.346, 10.445], [3.334, 2.877, 12.863], [2.346, 6.411, 12.028], [4.457, 6.346, 7.305], [9.032, 0.803, 11.967], [2.417, 7.336, 10.744], [7.862, 9.688, 6.405], [9.864, 2.401, 6.149], [1.451, 3.062, 10.941], [4.021, 10.445, 8.345], [7.293, 3.114, 5.737], [2.915, 6.08, 5.212], [0.322, 3.081, 9.722], [3.371, 5.82, 8.367], [4.822, 3.277, 6.656], [7.117, 3.914, 8.766], [0.043, 9.736, 10.332], [1.555, 5.878, 6.101], [6.12, 7.313, 11.606], [3.652, 4.265, 8.785], [3.831, 10.454, 5.225], [1.917, 5.953, 7.683], [3.85, 1.557, 8.434], [6.113, 4.17, 6.184], [1.73, 3.125, 12.563], [6.574, 7.723, 10.048], [7.42, 7.236, 12.544], [4.044, 0.352, 12.329], [1.891, 1.73, 6.078], [5.171, 9.845, 7.363], [9.966, 1.678, 9.766], [8.015, 0.734, 6.894], [0.844, 2.901, 6.582], [7.096, 2.11, 14.68], [9.223, 9.119, 5.727], [2.683, 10.059, 7.509], [0.941, 3.118, 8.196], [0.026, 8.441, 9.361], [7.716, 8.553, 9.256], [2.395, 0.167, 6.023], [9.653, 2.252, 18.326], [8.475, 9.566, 15.828], [8.362, 2.306, 6.715], [1.029, 7.333, 9.923], [4.749, 7.971, 5.306], [0.517, 7.113, 5.844], [4.431, 6.442, 5.69], [9.09, 7.707, 9.49], [0.293, 8.938, 7.843], [9.943, 4.398, 9.934], [5.069, 9.499, 5.764], [10.372, 0.298, 20.168], [5.892, 1.967, 19.499], [6.64, 9.92, 16.915], [3.686, 9.11, 21.995], [4.803, 7.362, 22.284], [6.168, 0.359, 23.757], [4.763, 4.662, 14.749], [3.684, 5.615, 21.996], [4.801, 0.36, 22.282], [2.016, 2.43, 18.277], [3.644, 2.387, 15.662], [7.466, 9.104, 23.385], [3.686, 2.112, 21.994], [9.93, 7.725, 20.077], [8.936, 5.608, 21.996], [6.212, 2.104, 21.798], [8.611, 0.354, 23.807], [6.881, 3.173, 15.859], [5.079, 3.74, 16.48], [2.218, 9.109, 23.389], [8.996, 4.12, 18.684], [3.362, 3.862, 23.808], [1.134, 0.738, 16.335], [4.896, 3.841, 20.22], [8.61, 3.853, 23.806], [4.8, 3.863, 22.282], [8.615, 7.356, 23.813], [7.463, 2.104, 23.383], [3.84, 5.208, 13.179], [4.93, 7.224, 19.984], [3.38, 6.87, 14.284], [2.215, 2.111, 23.384], [8.879, 7.533, 18.337], [0.919, 3.861, 23.758], [8.937, 9.104, 21.995], [4.07, 9.053, 19.242], [0.919, 5.599, 15.626], [10.055, 7.356, 22.287], [10.051, 3.856, 22.283], [0.966, 9.099, 21.805], [7.466, 5.605, 23.385], [4.866, 0.269, 20.163], [4.308, 1.288, 14.059], [3.367, 7.363, 23.815], [3.113, 1.07, 17.242], [9.363, 4.198, 16.48], [4.608, 10.09, 17.556], [7.228, 8.576, 18.215], [6.214, 9.102, 21.801], [6.174, 7.356, 23.758], [1.265, 6.659, 13.981], [2.397, 7.869, 19.812], [6.169, 3.859, 23.756], [2.215, 5.611, 23.388], [10.359, 5.772, 18.133], [0.962, 2.104, 21.8], [5.14, 5.223, 17.771], [0.65, 2.071, 19.608], [6.213, 5.606, 21.8], [1.447, 8.327, 15.172], [0.963, 5.605, 21.802], [7.206, 3.548, 19.294], [10.257, 3.819, 20.191], [3.361, 0.362, 23.807], [8.935, 2.103, 21.992], [9.113, 6.924, 16.286], [0.924, 7.355, 23.763], [0.92, 0.361, 23.758], [10.446, 8.908, 17.785], [5.967, 5.428, 19.589], [7.857, 5.927, 19.013], [10.051, 0.355, 22.283], [6.943, 0.919, 18.196], [7.872, 8.261, 14.252], [3.756, 8.377, 15.623], [0.051, 9.589, 15.883], [2.715, 6.135, 18.679], [9.822, 5.682, 11.461], [6.71, 3.632, 11.76], [4.644, 2.324, 17.955], [2.381, 10.303, 18.905], [3.416, 7.779, 17.484], [10.085, 6.882, 13.042], [5.719, 8.547, 15.602], [3.454, 10.354, 15.184], [10.281, 10.255, 13.997], [6.174, 0.804, 15.052], [1.686, 4.562, 13.34], [6.187, 2.486, 13.331], [5.158, 8.565, 11.992], [0.844, 9.113, 19.649], [0.122, 2.534, 16.203]]}, "structure_after_r2SCAN": {"cell_angstrom": [10.5, 10.5, 29.0], "elements": "Si O O Si O O Si O O O O O O O O O O O Si Si O Si O O O O Si Si O O Si O O Si Si O Si O Si Si O O O O Si Si O O O O O O O Si Si O O O Si Si Si O O Si O O O Si O O O Si O Hf Hf O Hf O O O Hf O O Hf O O O O O O Hf Hf Hf O O O O Hf O Hf Hf O O Hf Hf O O Hf O Hf Hf O Hf O Hf O Hf O O O O O Hf O O Hf O O O Hf O O O O O O O O O O O Hf O Hf O Hg Sn Sn Sn Hg Hg O O O O O O O O O O O Sn Hg", "tags": "11011001011100100110111101100100010001010000011110010010001101101000101011122212211221222112121122221112122112222112111122112212112121122122111211111111111111111111", "positions_angstrom": [[4.144, 9.469, 11.325], [3.505, 6.778, 9.655], [6.627, 9.704, 5.328], [9.821, 1.015, 13.294], [8.721, 1.759, 14.287], [6.718, 4.893, 7.522], [4.509, 2.993, 8.235], [5.894, 2.879, 9.062], [7.6, 8.615, 7.62], [0.607, 2.032, 13.146], [5.245, 5.807, 11.745], [8.015, 10.056, 9.809], [5.556, 5.339, 5.185], [1.045, 4.351, 5.846], [4.364, 9.842, 9.771], [8.348, 3.036, 8.185], [1.243, 9.675, 5.459], [7.343, 4.683, 10.168], [10.278, 5.461, 16.348], [0.204, 8.68, 6.236], [2.696, 8.748, 11.352], [9.348, 0.323, 10.402], [3.368, 2.772, 12.736], [2.328, 6.246, 11.933], [4.457, 6.346, 7.305], [9.002, 0.778, 11.922], [2.413, 7.286, 10.733], [7.862, 9.688, 6.405], [9.864, 2.401, 6.149], [1.456, 2.981, 10.884], [4.021, 10.445, 8.345], [7.293, 3.114, 5.737], [2.915, 6.08, 5.212], [0.303, 3.048, 9.696], [3.371, 5.82, 8.367], [4.822, 3.277, 6.656], [7.117, 3.914, 8.766], [0.04, 9.727, 10.325], [1.555, 5.878, 6.101], [6.143, 7.172, 11.471], [3.652, 4.265, 8.785], [3.831, 10.454, 5.225], [1.917, 5.953, 7.683], [3.85, 1.557, 8.434], [6.113, 4.17, 6.184], [1.747, 3.017, 12.488], [6.553, 7.647, 9.937], [7.473, 7.039, 12.359], [4.193, 0.268, 12.224], [1.891, 1.73, 6.078], [5.171, 9.845, 7.363], [9.932, 1.656, 9.72], [8.015, 0.734, 6.894], [0.844, 2.901, 6.582], [7.157, 2.001, 14.643], [9.223, 9.119, 5.727], [2.683, 10.059, 7.509], [0.941, 3.118, 8.196], [0.022, 8.432, 9.354], [7.716, 8.519, 9.231], [2.395, 0.167, 6.023], [9.674, 1.992, 17.958], [8.52, 9.335, 15.659], [8.362, 2.306, 6.715], [1.026, 7.338, 9.93], [4.749, 7.971, 5.306], [0.517, 7.113, 5.844], [4.431, 6.442, 5.69], [9.093, 7.689, 9.488], [0.293, 8.938, 7.843], [9.95, 4.374, 9.941], [5.069, 9.499, 5.764], [10.293, -0.021, 19.882], [5.935, 1.691, 19.299], [6.697, 9.703, 16.705], [3.568, 8.79, 21.729], [4.685, 7.041, 22.018], [6.05, 0.038, 23.49], [4.831, 4.495, 14.582], [3.566, 5.295, 21.73], [4.683, 0.04, 22.015], [2.08, 2.14, 18.202], [3.597, 2.275, 15.519], [7.349, 8.784, 23.119], [3.568, 1.792, 21.728], [9.811, 7.413, 19.801], [8.818, 5.287, 21.73], [6.094, 1.784, 21.532], [8.493, 0.034, 23.541], [6.888, 3.072, 15.82], [4.999, 3.532, 16.294], [2.1, 8.788, 23.123], [9.005, 3.824, 18.332], [3.244, 3.542, 23.542], [1.213, 0.504, 16.23], [4.852, 3.547, 19.946], [8.493, 3.533, 23.54], [4.683, 3.543, 22.016], [8.498, 7.036, 23.547], [7.345, 1.784, 23.116], [3.887, 5.056, 13.013], [4.796, 6.847, 19.646], [3.469, 6.72, 14.112], [2.098, 1.79, 23.118], [8.825, 7.275, 18.038], [0.802, 3.541, 23.492], [8.82, 8.784, 21.729], [4.074, 8.922, 19.064], [1.194, 5.526, 15.622], [9.937, 7.036, 22.021], [9.933, 3.536, 22.016], [0.849, 8.779, 21.539], [7.348, 5.285, 23.119], [4.818, 0.047, 19.918], [4.397, 1.22, 13.896], [3.249, 7.043, 23.549], [3.149, 0.864, 17.07], [9.551, 4.003, 16.122], [4.616, 9.857, 17.378], [7.185, 8.326, 18.012], [6.096, 8.782, 21.535], [6.056, 7.036, 23.492], [1.344, 6.513, 13.883], [2.301, 7.422, 19.575], [6.052, 3.539, 23.49], [2.097, 5.291, 23.122], [10.393, 5.453, 17.976], [0.844, 1.784, 21.534], [4.643, 4.969, 17.712], [0.558, 1.765, 19.367], [6.096, 5.286, 21.534], [1.585, 8.231, 15.005], [0.846, 5.284, 21.536], [7.214, 3.312, 19.141], [10.124, 3.49, 19.914], [3.244, 0.042, 23.54], [8.817, 1.783, 21.726], [9.255, 6.683, 16.057], [0.806, 7.035, 23.497], [0.802, 0.04, 23.491], [10.457, 8.627, 17.552], [6.062, 5.053, 19.482], [7.73, 5.612, 18.472], [9.934, 0.035, 22.017], [7.004, 0.653, 18.034], [7.976, 8.092, 14.028], [3.797, 8.292, 15.342], [0.103, 9.405, 15.708], [3.211, 6.12, 18.446], [9.813, 5.652, 11.461], [6.822, 3.559, 11.73], [4.731, 2.063, 17.716], [2.367, 9.923, 18.754], [3.473, 7.608, 17.218], [10.121, 6.836, 13.062], [5.747, 8.387, 15.382], [3.536, 10.272, 14.99], [10.343, 10.132, 13.86], [6.217, 0.705, 14.987], [1.706, 4.425, 13.303], [6.286, 2.381, 13.27], [5.218, 8.432, 11.935], [0.754, 8.777, 19.422], [0.35, 2.375, 15.939]]}, "run_times": ["melt and quench of 2 cells with the learned potential PET-MAD, 64 runs (164 atoms): 2,399 to 5,592 s each on 4 vCPUs (AMD EPYC, Intel Xeon).", "r²SCAN relaxation, 123 runs (164 atoms): 128 to 1,615 s each on 16 vCPUs (AMD EPYC, Intel Xeon).", "HSE06 single point, 4 runs (164 atoms): 412 to 1,012 s each on 16 vCPUs (AMD EPYC, Intel Xeon)."]}